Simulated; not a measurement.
{"formula": "SrCl2", "space_group": "Fm-3m", "property": "relaxed structure and ground state", "method": {"name": "r²SCAN-L", "program": "VASP 6.6.1", "in_general": "The crystal is relaxed with density functional theory in VASP, a plane-wave PAW code, using r²SCAN-L, a meta-GGA functional that takes the density's Laplacian in place of the orbitals' kinetic energy, with spin. DFT starts from a learned potential's guess (PET-MAD or PET-OMat) where that lies near the starting structure, and from the starting structure too where the guess goes far. A few collinear magnetic orders are tried wherever a moment survives, and the relaxation keeps the starting symmetry unless such an order lowers it. All this is at 0 K, for perfectly ordered crystals, without zero-point energy, spin–orbit coupling, a Hubbard U or long-range dispersion forces. VASP gives the energies, forces and stresses, and our own optimiser moves the atoms and the cell, with the stress corrected for the finite cutoff. With moments it converges badly in VASP at these settings. In our tests on 16 small magnets a tenth of its runs failed, and only four crystals had a result after four or more hours on 16 CPUs. Four elements that it doesn't take here converged in it to energies that seem too low by over 0.1 eV per atom, and a compound could do the same.", "caveats": ["In our tests this functional took one or more elements, which it isn't run on, to energies that seem too low by over 0.1 eV per atom. A compound could do the same."]}, "values": {"volume_Å3_per_atom": 28.12, "density_g_per_cm3": 3.12, "formation_energy_eV_per_atom": -2.757, "band_gap_eV": 5.69, "least_direct_gap_eV": 5.73, "magnetic_order": "none"}, "structure": {"cell": {"a": 6.962}, "sites": [["Sr", "4a", 0, 0, 0], ["Cl", "8c", 0.25, 0.25, 0.25]], "relaxed_in": "r²SCAN-L", "starting_structure": "a measured one from the Crystallography Open Database", "before_relaxation": {"space_group": "Fm-3m", "cell": {"a": 6.971}, "sites": [["Sr", "4a", 0, 0, 0], ["Cl", "8c", 0.25, 0.25, 0.25]]}}, "measured": ["Measured at an unlisted temperature: a = 6.971 Å (Brauer and Müller, Zeitschrift für anorganische und allgemeine Chemie 295, 218, 1958; COD 1541509). The relaxed volume is 0.4% smaller."], "notes_on_the_results": {"notes": ["Relaxed SrCl₂: space group Fm-3m, 3 atoms in the primitive cell, 28.12 Å³ per atom, 3.12 g/cm³", "Neighbours: Sr has 8 Cl at 3.01 Å [SrCl₈ cube]. Cl has 4 Sr at 3.01 Å.", "Formation energy: −2.757 eV per atom, from fcc Sr (space group Fm-3m) and Cl₂ molecules.", "Magnetism: no moments survive from a start with parallel spins.", "Band gap (r²SCAN-L): 5.69 eV, indirect, from X to Γ. The least direct gap is 5.73 eV, at X."]}, "run_times": {"this_calculation": ["VASP, r²SCAN-L single point, 2 runs (3 atoms): 39 s (6×6×6 k-mesh) and 46 s (4×4×4 k-mesh, spin-polarised, light settings) on 4 vCPUs (Intel Xeon).", "The learned potential PET-OMat, finite-difference Hessian to precondition DFT's relaxation (3 atoms): 8 s on 4 vCPUs (AMD EPYC).", "VASP, r²SCAN-L relaxation (3 atoms, 4×4×4 k-mesh, 3 steps): 60 s on 4 vCPUs (Intel Xeon).", "VASP, r²SCAN-L single point with band energies (3 atoms, 5×5×5 k-mesh, bands at 65 k-points): 67 s on 4 vCPUs (Intel Xeon).", "Together these used 15 vCPU-minutes."]}}